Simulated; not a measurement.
{"series": "H that leaves one passivated site, to end in a back bond (at H111, a dangling bond on Si, backed by two Si and one O) in a stack of SiO₂ on strained Si₀.₇₅Ge₀.₂₅(001), by the charge", "what_changes": "the charge", "about": "These values are gathered from the members' own records, and the series may have further members that aren't given here. A pair of members is compared in the methods that have both. The methods disagree on it if two put it in opposite orders, each by more than any stated margin, and it's otherwise too close to tell if one is within that margin. Signs are counted likewise. A percentage is null where the mean size is within the margin. Agreement between methods doesn't show that they're right.", "quantities": [{"quantity": "the barrier from the start, in eV", "methods_and_checks": [{"for": ["−1"], "about": "Plane-wave PAW DFT, with waves that fade out about a cutoff of 510 eV and end at 561, the one k-point (¼, ¼, ¼) and 0.01 eV of Gaussian smearing. A learned potential proposed each route, and r²SCAN and HSE06 each relaxed its ends and its elastic band, unless a member's note says otherwise. The other hybrids are single points on HSE06's path, and the other functionals on r²SCAN's. Each member has its own lowest route, so the partner atoms can differ, as well as what the series changes. A route has a start and an end. Each is this route's own local minimum, with the reactants or the products side by side, and their lowest form can lie well under it. Against 10 measured activation energies of H₂'s reaction with dangling bonds and of the H's loss, with zero-point terms, HSE06 was 0.35 eV off on average (16% of their size). That missed our marks, but beat predicting no change between like cases. The others' mean misses were: HISS 0.36 eV (17%), r²SCAN 0.39 eV (18%). At the Si and Ge of a channel, its barriers counted from H₂ in the gas were on average 0.33 eV too low (21%), and its energies to free an H atom 0.48 eV too high (18%). Some of the measured barriers count from H₂ dissolved in the oxide, which could move that first error by 0.1 eV (6%) either way. Those are all in Si, SiGe, SiC or SiO₂, and no other material's, passivant's or step's energy was checked. On SiO₂ on strained Si₀.₇₅Ge₀.₂₅(001): The disorder of so small a cell leaves a built-in field of about 0.5 V/nm in the film, in HSE06, which shifts its levels with depth. The alloy's order has two planes of pure Si and two of half Ge in turn, which a trend with depth will follow. The three planes beside interface 2 have no Ge."}, {"for": ["no added charge"], "about": "Plane-wave PAW DFT, with waves that fade out about a cutoff of 510 eV and end at 561, the one k-point (¼, ¼, ¼) and 0.01 eV of Gaussian smearing. A learned potential proposed each route, and r²SCAN and HSE06 each relaxed its ends and its elastic band, unless a member's note says otherwise. The other hybrids are single points on HSE06's path, and the other functionals on r²SCAN's. Each member has its own lowest route, so the partner atoms can differ, as well as what the series changes. A route has a start and an end. Each is this route's own local minimum, with the reactants or the products side by side, and their lowest form can lie well under it. Against 10 measured activation energies of H₂'s reaction with dangling bonds and of the H's loss, with zero-point terms, HSE06 was 0.35 eV off on average (16% of their size). That missed our marks, but beat predicting no change between like cases. The others' mean misses were: HISS 0.36 eV (17%), r²SCAN 0.39 eV (18%). At the Si and Ge of a channel, its barriers counted from H₂ in the gas were on average 0.33 eV too low (21%), and its energies to free an H atom 0.48 eV too high (18%). Some of the measured barriers count from H₂ dissolved in the oxide, which could move that first error by 0.1 eV (6%) either way. Those are all in Si, SiGe, SiC or SiO₂, and no other material's, passivant's or step's energy was checked. On SiO₂ on strained Si₀.₇₅Ge₀.₂₅(001): The disorder of so small a cell leaves a built-in field of about 0.5 V/nm in the film, in HSE06, which shifts its levels with depth. The alloy's order has two planes of pure Si and two of half Ge in turn, which a trend with depth will follow. The three planes beside interface 2 have no Ge."}], "members": [{"member": "−1", "note": "It breaks Si1–Si10. It forms Si10–H209. The hybrids' values are single points on r²SCAN's path. In HSE06, HISS and r²SCAN throughout the step a carrier stays in the stack's own bands, or on atoms further from the site, so the reacting atoms have another charge than the cell's, and the energies have no correction.", "HSE06": 1.94, "HISS": 2.16, "r²SCAN": 1.85}, {"member": "no added charge", "note": "It breaks Si1–Si9. It forms Si9–H209. In r²SCAN the end lies under 0.03 eV below the top, and so is hardly a minimum.", "HSE06": 1.94, "HISS": 2.18, "r²SCAN": 1.85, "RPBE": 1.71}], "agreement": {"margin": 0.05, "all methods": {"on_each_member's_sign": {"agree": 2, "disagree": 0}, "on_each_pair's_order": {"agree": 0, "disagree": 0, "too_close_to_tell": 1}}, "HISS against HSE06": {"on_each_member's_sign": {"agree": 2, "disagree": 0}, "on_each_pair's_order": {"agree": 0, "disagree": 0, "too_close_to_tell": 1}, "mean_difference": 0.23, "mean_absolute_difference_as_percent_of_the_mean_size": 11.9, "mean_absolute_difference_in_changes_between_members_as_percent_of_their_mean_size": null}, "r²SCAN against HSE06": {"on_each_member's_sign": {"agree": 2, "disagree": 0}, "on_each_pair's_order": {"agree": 0, "disagree": 0, "too_close_to_tell": 1}, "mean_difference": -0.09, "mean_absolute_difference_as_percent_of_the_mean_size": 4.6, "mean_absolute_difference_in_changes_between_members_as_percent_of_their_mean_size": null}}}, {"quantity": "the reverse barrier, in eV", "methods_and_checks": [{"for": ["−1", "+1"], "about": "Plane-wave PAW DFT, with waves that fade out about a cutoff of 510 eV and end at 561, the one k-point (¼, ¼, ¼) and 0.01 eV of Gaussian smearing. A learned potential proposed each route, and r²SCAN and HSE06 each relaxed its ends and its elastic band, unless a member's note says otherwise. The other hybrids are single points on HSE06's path, and the other functionals on r²SCAN's. Each member has its own lowest route, so the partner atoms can differ, as well as what the series changes. A route has a start and an end. Each is this route's own local minimum, with the reactants or the products side by side, and their lowest form can lie well under it. Against 10 measured activation energies of H₂'s reaction with dangling bonds and of the H's loss, with zero-point terms, HSE06 was 0.35 eV off on average (16% of their size). That missed our marks, but beat predicting no change between like cases. The others' mean misses were: HISS 0.36 eV (17%), r²SCAN 0.39 eV (18%). At the Si and Ge of a channel, its barriers counted from H₂ in the gas were on average 0.33 eV too low (21%), and its energies to free an H atom 0.48 eV too high (18%). Some of the measured barriers count from H₂ dissolved in the oxide, which could move that first error by 0.1 eV (6%) either way. Those are all in Si, SiGe, SiC or SiO₂, and no other material's, passivant's or step's energy was checked. On SiO₂ on strained Si₀.₇₅Ge₀.₂₅(001): The disorder of so small a cell leaves a built-in field of about 0.5 V/nm in the film, in HSE06, which shifts its levels with depth. The alloy's order has two planes of pure Si and two of half Ge in turn, which a trend with depth will follow. The three planes beside interface 2 have no Ge."}, {"for": ["no added charge"], "about": "Plane-wave PAW DFT, with waves that fade out about a cutoff of 510 eV and end at 561, the one k-point (¼, ¼, ¼) and 0.01 eV of Gaussian smearing. A learned potential proposed each route, and r²SCAN and HSE06 each relaxed its ends and its elastic band, unless a member's note says otherwise. The other hybrids are single points on HSE06's path, and the other functionals on r²SCAN's. Each member has its own lowest route, so the partner atoms can differ, as well as what the series changes. A route has a start and an end. Each is this route's own local minimum, with the reactants or the products side by side, and their lowest form can lie well under it. Against 10 measured activation energies of H₂'s reaction with dangling bonds and of the H's loss, with zero-point terms, HSE06 was 0.35 eV off on average (16% of their size). That missed our marks, but beat predicting no change between like cases. The others' mean misses were: HISS 0.36 eV (17%), r²SCAN 0.39 eV (18%). At the Si and Ge of a channel, its barriers counted from H₂ in the gas were on average 0.33 eV too low (21%), and its energies to free an H atom 0.48 eV too high (18%). Some of the measured barriers count from H₂ dissolved in the oxide, which could move that first error by 0.1 eV (6%) either way. Those are all in Si, SiGe, SiC or SiO₂, and no other material's, passivant's or step's energy was checked. On SiO₂ on strained Si₀.₇₅Ge₀.₂₅(001): The disorder of so small a cell leaves a built-in field of about 0.5 V/nm in the film, in HSE06, which shifts its levels with depth. The alloy's order has two planes of pure Si and two of half Ge in turn, which a trend with depth will follow. The three planes beside interface 2 have no Ge."}], "members": [{"member": "−1", "note": "It breaks Si1–Si10. It forms Si10–H209. The hybrids' values are single points on r²SCAN's path. In HSE06, HISS and r²SCAN throughout the step a carrier stays in the stack's own bands, or on atoms further from the site, so the reacting atoms have another charge than the cell's, and the energies have no correction.", "HSE06": 0.06, "HISS": 0.1, "r²SCAN": 0.05}, {"member": "no added charge", "note": "It breaks Si1–Si9. It forms Si9–H209. In r²SCAN the end lies under 0.03 eV below the top, and so is hardly a minimum.", "HSE06": 0.03, "HISS": 0.07, "r²SCAN": 0.01, "RPBE": 0.0}, {"member": "+1", "note": "It breaks Si1–Si9. It forms Si9–H209. In HSE06 and r²SCAN the end lies under 0.03 eV below the top, and so is hardly a minimum.", "HSE06": 0.01, "HISS": 0.03, "r²SCAN": 0.0}], "agreement": {"margin": 0.05, "all methods": {"on_each_member's_sign": {"agree": 0, "disagree": 0, "too_close_to_tell": 3}, "on_each_pair's_order": {"agree": 0, "disagree": 0, "too_close_to_tell": 3}}, "HISS against HSE06": {"on_each_member's_sign": {"agree": 1, "disagree": 0, "too_close_to_tell": 2}, "on_each_pair's_order": {"agree": 0, "disagree": 0, "too_close_to_tell": 3}, "mean_difference": 0.0333, "mean_absolute_difference_as_percent_of_the_mean_size": null, "mean_absolute_difference_in_changes_between_members_as_percent_of_their_mean_size": null}, "r²SCAN against HSE06": {"on_each_member's_sign": {"agree": 0, "disagree": 0, "too_close_to_tell": 3}, "on_each_pair's_order": {"agree": 0, "disagree": 0, "too_close_to_tell": 3}, "mean_difference": -0.0133, "mean_absolute_difference_as_percent_of_the_mean_size": null, "mean_absolute_difference_in_changes_between_members_as_percent_of_their_mean_size": null}}}, {"quantity": "the reaction energy, in eV", "methods_and_checks": [{"for": ["−1"], "about": "Plane-wave PAW DFT, with waves that fade out about a cutoff of 510 eV and end at 561, the one k-point (¼, ¼, ¼) and 0.01 eV of Gaussian smearing. A learned potential proposed each route, and r²SCAN and HSE06 each relaxed its ends and its elastic band, unless a member's note says otherwise. The other hybrids are single points on HSE06's path, and the other functionals on r²SCAN's. Each member has its own lowest route, so the partner atoms can differ, as well as what the series changes. A route has a start and an end. Each is this route's own local minimum, with the reactants or the products side by side, and their lowest form can lie well under it. Against 10 measured activation energies of H₂'s reaction with dangling bonds and of the H's loss, with zero-point terms, HSE06 was 0.35 eV off on average (16% of their size). That missed our marks, but beat predicting no change between like cases. The others' mean misses were: HISS 0.36 eV (17%), r²SCAN 0.39 eV (18%). At the Si and Ge of a channel, its barriers counted from H₂ in the gas were on average 0.33 eV too low (21%), and its energies to free an H atom 0.48 eV too high (18%). Some of the measured barriers count from H₂ dissolved in the oxide, which could move that first error by 0.1 eV (6%) either way. Those are all in Si, SiGe, SiC or SiO₂, and no other material's, passivant's or step's energy was checked. On SiO₂ on strained Si₀.₇₅Ge₀.₂₅(001): The disorder of so small a cell leaves a built-in field of about 0.5 V/nm in the film, in HSE06, which shifts its levels with depth. The alloy's order has two planes of pure Si and two of half Ge in turn, which a trend with depth will follow. The three planes beside interface 2 have no Ge."}, {"for": ["no added charge"], "about": "Plane-wave PAW DFT, with waves that fade out about a cutoff of 510 eV and end at 561, the one k-point (¼, ¼, ¼) and 0.01 eV of Gaussian smearing. A learned potential proposed each route, and r²SCAN and HSE06 each relaxed its ends and its elastic band, unless a member's note says otherwise. The other hybrids are single points on HSE06's path, and the other functionals on r²SCAN's. Each member has its own lowest route, so the partner atoms can differ, as well as what the series changes. A route has a start and an end. Each is this route's own local minimum, with the reactants or the products side by side, and their lowest form can lie well under it. Against 10 measured activation energies of H₂'s reaction with dangling bonds and of the H's loss, with zero-point terms, HSE06 was 0.35 eV off on average (16% of their size). That missed our marks, but beat predicting no change between like cases. The others' mean misses were: HISS 0.36 eV (17%), r²SCAN 0.39 eV (18%). At the Si and Ge of a channel, its barriers counted from H₂ in the gas were on average 0.33 eV too low (21%), and its energies to free an H atom 0.48 eV too high (18%). Some of the measured barriers count from H₂ dissolved in the oxide, which could move that first error by 0.1 eV (6%) either way. Those are all in Si, SiGe, SiC or SiO₂, and no other material's, passivant's or step's energy was checked. On SiO₂ on strained Si₀.₇₅Ge₀.₂₅(001): The disorder of so small a cell leaves a built-in field of about 0.5 V/nm in the film, in HSE06, which shifts its levels with depth. The alloy's order has two planes of pure Si and two of half Ge in turn, which a trend with depth will follow. The three planes beside interface 2 have no Ge."}], "members": [{"member": "−1", "note": "It breaks Si1–Si10. It forms Si10–H209. The hybrids' values are single points on r²SCAN's path. In HSE06, HISS and r²SCAN throughout the step a carrier stays in the stack's own bands, or on atoms further from the site, so the reacting atoms have another charge than the cell's, and the energies have no correction.", "HSE06": 1.88, "HISS": 2.06, "r²SCAN": 1.8}, {"member": "no added charge", "note": "It breaks Si1–Si9. It forms Si9–H209. In r²SCAN the end lies under 0.03 eV below the top, and so is hardly a minimum.", "HSE06": 1.91, "HISS": 2.11, "r²SCAN": 1.84, "RPBE": 1.71}], "agreement": {"margin": 0.05, "all methods": {"on_each_member's_sign": {"agree": 2, "disagree": 0}, "on_each_pair's_order": {"agree": 0, "disagree": 0, "too_close_to_tell": 1}}, "HISS against HSE06": {"on_each_member's_sign": {"agree": 2, "disagree": 0}, "on_each_pair's_order": {"agree": 0, "disagree": 0, "too_close_to_tell": 1}, "mean_difference": 0.19, "mean_absolute_difference_as_percent_of_the_mean_size": 10.0, "mean_absolute_difference_in_changes_between_members_as_percent_of_their_mean_size": null}, "r²SCAN against HSE06": {"on_each_member's_sign": {"agree": 2, "disagree": 0}, "on_each_pair's_order": {"agree": 0, "disagree": 0, "too_close_to_tell": 1}, "mean_difference": -0.075, "mean_absolute_difference_as_percent_of_the_mean_size": 4.0, "mean_absolute_difference_in_changes_between_members_as_percent_of_their_mean_size": null}}}, {"quantity": "the top's height over the separated reactants, with the site neutral, any molecule in the gas and any carrier at the band edge of Si₀.₇₅Ge₀.₂₅, in eV", "methods_and_checks": [{"for": ["no added charge"], "about": "Plane-wave PAW DFT, with waves that fade out about a cutoff of 510 eV and end at 561, the one k-point (¼, ¼, ¼) and 0.01 eV of Gaussian smearing. A learned potential proposed each route, and r²SCAN and HSE06 each relaxed its ends and its elastic band, unless a member's note says otherwise. The other hybrids are single points on HSE06's path, and the other functionals on r²SCAN's. Each member has its own lowest route, so the partner atoms can differ, as well as what the series changes. A route has a start and an end. Each is this route's own local minimum, with the reactants or the products side by side, and their lowest form can lie well under it. Against 10 measured activation energies of H₂'s reaction with dangling bonds and of the H's loss, with zero-point terms, HSE06 was 0.35 eV off on average (16% of their size). That missed our marks, but beat predicting no change between like cases. The others' mean misses were: HISS 0.36 eV (17%), r²SCAN 0.39 eV (18%). At the Si and Ge of a channel, its barriers counted from H₂ in the gas were on average 0.33 eV too low (21%), and its energies to free an H atom 0.48 eV too high (18%). Some of the measured barriers count from H₂ dissolved in the oxide, which could move that first error by 0.1 eV (6%) either way. Those are all in Si, SiGe, SiC or SiO₂, and no other material's, passivant's or step's energy was checked. On SiO₂ on strained Si₀.₇₅Ge₀.₂₅(001): The disorder of so small a cell leaves a built-in field of about 0.5 V/nm in the film, in HSE06, which shifts its levels with depth. The alloy's order has two planes of pure Si and two of half Ge in turn, which a trend with depth will follow. The three planes beside interface 2 have no Ge."}, {"for": ["+1"], "about": "Plane-wave PAW DFT, with waves that fade out about a cutoff of 510 eV and end at 561, the one k-point (¼, ¼, ¼) and 0.01 eV of Gaussian smearing. A learned potential proposed each route, and r²SCAN and HSE06 each relaxed its ends and its elastic band, unless a member's note says otherwise. The other hybrids are single points on HSE06's path, and the other functionals on r²SCAN's. Each member has its own lowest route, so the partner atoms can differ, as well as what the series changes. A route has a start and an end. Each is this route's own local minimum, with the reactants or the products side by side, and their lowest form can lie well under it. Against 10 measured activation energies of H₂'s reaction with dangling bonds and of the H's loss, with zero-point terms, HSE06 was 0.35 eV off on average (16% of their size). That missed our marks, but beat predicting no change between like cases. The others' mean misses were: HISS 0.36 eV (17%), r²SCAN 0.39 eV (18%). At the Si and Ge of a channel, its barriers counted from H₂ in the gas were on average 0.33 eV too low (21%), and its energies to free an H atom 0.48 eV too high (18%). Some of the measured barriers count from H₂ dissolved in the oxide, which could move that first error by 0.1 eV (6%) either way. Those are all in Si, SiGe, SiC or SiO₂, and no other material's, passivant's or step's energy was checked. On SiO₂ on strained Si₀.₇₅Ge₀.₂₅(001): The disorder of so small a cell leaves a built-in field of about 0.5 V/nm in the film, in HSE06, which shifts its levels with depth. The alloy's order has two planes of pure Si and two of half Ge in turn, which a trend with depth will follow. The three planes beside interface 2 have no Ge."}], "members": [{"member": "no added charge", "note": "It breaks Si1–Si9. It forms Si9–H209. In r²SCAN the end lies under 0.03 eV below the top, and so is hardly a minimum.", "HSE06": 1.94, "HISS": 2.18, "r²SCAN": 1.85, "RPBE": 1.71}, {"member": "+1", "note": "It breaks Si1–Si9. It forms Si9–H209. In HSE06 and r²SCAN the end lies under 0.03 eV below the top, and so is hardly a minimum.", "HSE06": 1.96, "HISS": 1.94, "r²SCAN": 2.06}], "agreement": {"margin": 0.05, "all methods": {"on_each_member's_sign": {"agree": 2, "disagree": 0}, "on_each_pair's_order": {"agree": 0, "disagree": 1}}, "HISS against HSE06": {"on_each_member's_sign": {"agree": 2, "disagree": 0}, "on_each_pair's_order": {"agree": 0, "disagree": 0, "too_close_to_tell": 1}, "mean_difference": 0.11, "mean_absolute_difference_as_percent_of_the_mean_size": 6.7, "mean_absolute_difference_in_changes_between_members_as_percent_of_their_mean_size": null}, "r²SCAN against HSE06": {"on_each_member's_sign": {"agree": 2, "disagree": 0}, "on_each_pair's_order": {"agree": 0, "disagree": 0, "too_close_to_tell": 1}, "mean_difference": 0.005, "mean_absolute_difference_as_percent_of_the_mean_size": 4.9, "mean_absolute_difference_in_changes_between_members_as_percent_of_their_mean_size": null}}}]}